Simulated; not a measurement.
{"formula": "CdSb2", "space_group": "I4_122", "property": "Seebeck coefficient against doping and temperature", "of": {"carriers": "holes"}, "method": {"name": "Boltzmann equation at a constant relaxation time, on r²SCAN's bands with spin–orbit coupling and without rVV10", "program": "The DFT code and BoltzTraP2 26.3.1", "known_error": "In our tests on six undoped semimetals at 300 K, it had the wrong sign in four, and missed the measured coefficients by 9 to 177 μV/K. In later tests with the DFT code on ScAs and WSi₂, whose bands overlap by over 1 eV, it had the right signs, and missed their small coefficients by up to 7 μV/K. In our tests on 18 doped crystals with gaps under 1 eV in r²SCAN, it missed 76 measured coefficients by 24 μV/K in the median, and nine in ten by under 100."}, "notes": ["BoltzTraP2 interpolated the bands from 284 k-points that symmetry leaves distinct, and misses further points near the edges by about 3 meV.", "The undoped values hang on the gap, and the coefficient above all on the assumption that electrons and holes have the same relaxation time.", "Each mass is that of one parabolic band with as many holes and the same conductivity or Seebeck coefficient. Those are of the holes alone, and count the undoped crystal's own among them.", "The values without an axis are for grains of all orientations side by side.", "While one sign of carrier conducts, the coefficient depends on how the relaxation time changes with energy, and not on its length. The second set of values has scattering in proportion to the density of states, which in doped crystals missed measurements by more, nearly always falling short, and sometimes had the wrong sign.", "The highest power factor is sought among the dopings of 10¹⁷ to 10²¹ per cm³ that give the coefficient the carriers' own sign, and leave the Fermi level within 0.5 eV of the gap.", "Doping only moves the Fermi level in the static crystal's bands, which is crude at 10²¹ per cm³. Phonon drag and polarons are left out, and whether the crystal can be so doped or so heated isn't calculated."], "caution": "Some of these results are doubtful; see the notes after them.", "structure": {"cell": {"a": 8.652, "c": 5.04}, "sites": [["Cd", "4a", 0, 0, 0], ["Sb", "8f", 0.4569, 0.25, 0.125]], "relaxed_in": "r²SCAN+rVV10", "starting_structure": "a calculated one from the Alexandria database"}, "values": {"net_doping_per_cm3": [1e+18, 1e+19, 1e+20, 1e+21], "seebeck_coefficient_microvolt_per_K": {"300 K": [296, 231, 176, 70], "600 K": [-39, 218, 267, 117], "900 K": [-74, -13, 263, 148]}, "seebeck_coefficient_with_scattering_by_density_of_states_microvolt_per_K": {"300 K": [119, 80, -22, 24], "600 K": [-160, -123, 33, 28], "900 K": [-127, -137, -98, 21]}, "seebeck_coefficient_by_axis_microvolt_per_K": {"a": {"300 K": [322, 258, 196, 71], "600 K": [26, 282, 280, 117], "900 K": [-22, 52, 286, 147]}, "c": {"300 K": [268, 200, 140, 68], "600 K": [-108, 125, 240, 118], "900 K": [-127, -88, 215, 152]}}, "conductivity_over_relaxation_time_1e18_per_ohm_m_s": {"300 K": [0.11, 0.86, 6.2, 46], "600 K": [0.82, 0.88, 5.2, 41], "900 K": [2.9, 2.7, 4.7, 35]}, "conductivity_over_relaxation_time_by_axis_1e18_per_ohm_m_s": {"a": {"300 K": [0.086, 0.69, 5.9, 50], "600 K": [0.63, 0.78, 5.2, 44], "900 K": [2.3, 2.1, 4.7, 37]}, "c": {"300 K": [0.16, 1.2, 6.8, 38], "600 K": [1.2, 1.1, 5.1, 35], "900 K": [4.3, 3.7, 4.7, 31]}}, "undoped_seebeck_coefficient_microvolt_per_K": {"300 K": -76, "600 K": -70, "900 K": -80}, "undoped_seebeck_coefficient_with_scattering_by_density_of_states_microvolt_per_K": {"300 K": -188, "600 K": -158, "900 K": -126}, "undoped_seebeck_coefficient_by_axis_microvolt_per_K": {"a": {"300 K": -44, "600 K": -12, "900 K": -30}, "c": {"300 K": -105, "600 K": -128, "900 K": -131}}, "undoped_conductivity_over_relaxation_time_1e18_per_ohm_m_s": {"300 K": 0.067, "600 K": 0.86, "900 K": 3.0}, "undoped_conductivity_over_relaxation_time_by_axis_1e18_per_ohm_m_s": {"a": {"300 K": 0.048, "600 K": 0.65, "900 K": 2.3}, "c": {"300 K": 0.1, "600 K": 1.3, "900 K": 4.4}}, "undoped_carriers_of_each_sign_per_cm3": {"300 K": 2.3e+17, "600 K": 3.7e+18, "900 K": 1.4e+19}, "fermi_level_below_the_valence_band_top_eV": {"300 K": [-0.03, 0.04, 0.12, 0.25], "600 K": [-0.11, -0.06, 0.06, 0.23], "900 K": [-0.17, -0.15, -0.02, 0.19]}, "conductivity_mass_in_electron_masses": {"300 K": [0.29, 0.33, 0.45, 0.62], "600 K": [0.5, 0.5, 0.55, 0.69], "900 K": [0.65, 0.66, 0.67, 0.81]}, "seebeck_mass_in_electron_masses": {"300 K": [0.4, 0.59, 1.7, 2.4], "600 K": [1.5, 1.6, 1.9, 2.2], "900 K": [1.9, 1.9, 2.0, 2.0]}, "highest_power_factor_over_relaxation_time_1e10_W_per_m_K2_s": {"300 K": 25, "600 K": 60, "900 K": 78}, "doping_at_that_power_factor_per_cm3": {"300 K": 3e+20, "600 K": 6e+20, "900 K": 8e+20}, "seebeck_coefficient_at_that_power_factor_microvolt_per_K": {"300 K": 118, "600 K": 150, "900 K": 168}, "gap_of_these_bands_eV": 0.12}, "ground_state": {"method": "r²SCAN+rVV10", "program": "dft", "energy_above_hull_meV_per_atom": 20, "magnetic_order": "none"}, "notes_on_the_results": {"notes": ["The undoped crystal's own electrons and holes change the coefficient by 10 μV/K or more up to 10¹⁸ per cm³ at 300 K, up to 10¹⁹ at 600 K and up to 10²⁰ at 900 K, and the second set's often at heavier doping and lower temperature too. Those values, of which some even have their sign reversed, hang on the gap, and on giving electrons and holes the same relaxation time. r²SCAN usually makes a gap too narrow. HSE06 gives these bands a gap of 0.34 eV.", "The bands have a gap of 0.12 eV, against a gap of 0.19 eV without spin–orbit coupling. A narrow gap or an overlap can change much with the method, and these results with it.", "Within 0.3 eV of their top, the valence bands have maxima at the zone-boundary point k = (1, 0, 0) (one valley), at a point near k = (0.06, 0.05, 0.63) (2 valleys, with one spin, 0.12 eV lower), at a point near k = (0.01, 0, 0.65) (2 valleys, with one spin, 0.18 eV lower), at a point near k = (0.29, 0, 0.38) (2 valleys, with one spin, 0.22 eV lower) and further off at other points. Here k is in the reciprocal axes of the conventional cell. Valleys with a barrier of under 15 meV between them count as one. Where the coupling parts the spins, a valley that is named for a point may lie beside it.", "The remaining notes are on the crystal's structure and ground state.", "In r²SCAN+rVV10, a gap as narrow as this crystal's is often half the real one, or less."]}, "run_times": {"this_property": ["r²SCAN single point, 2 runs (6 atoms): 7 s (45 k-points) and 12 s (180 k-points) on 4 vCPUs (AMD EPYC).", "r²SCAN single point with band energies, 2 runs (6 atoms, 108 k-points): 12 s (bands at 23 k-points) and 24 s (bands at 84 k-points) on 4 vCPUs (AMD EPYC).", "r²SCAN+SOC single point with band energies, 4 runs (6 atoms, 96 k-points): from 13 s (bands at 29 k-points) to 31 s (bands at 144 k-points) on 16 vCPUs (AMD EPYC), summing to 86 s.", "BoltzTraP2, band interpolation and Boltzmann transport (6 atoms, 12 bands, 284 irreducible k-points): 8 s on 4 vCPUs (AMD EPYC).", "BoltzTraP2, band interpolation and search for valleys (6 atoms, 12 bands, 284 irreducible k-points): 7 s on 4 vCPUs (AMD EPYC).", "Together these used 28 vCPU-minutes."]}}